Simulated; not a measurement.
{"formula": "La2RhPdZn", "space_group": "P2_1/m", "property": "electric field gradients and quadrupole couplings", "method": {"name": "r²SCAN", "program": "our DFT code", "known_error": "In our tests on 74 crystals, 83 quadrupole couplings of various elements lay typically 10% from the measured ones, and within 25% four times in five, though small ones can be far off."}, "notes": ["The gradients are for atoms at rest. Vzz is the tensor's principal value of largest size. A coupling is the size of eQVzz/h, for the isotope's tabulated quadrupole moment Q (Stone, IAEA, INDC(NDS)-0833, 2021). A site's number counts its element's sites in the structure's order.", "The gradient at Pd is what is left of large parts that cancel. In our repeats of gradients over 0.3 × 10²¹ V/m² that passed our other checks, our DFT code's and VASP's sizes differed by over a quarter at 3 of 36 sites of Pd and 12 of 55 of Pt."], "caution": "Some of these results are doubtful; see the notes after them.", "structure": {"cell": {"a": 7.43, "b": 4.146, "c": 8.046, "beta": 110.89}, "sites": [["La", "2e", 0.0374, 0.25, 0.2115], ["La", "2e", 0.6297, 0.25, 0.3615], ["Rh", "2e", 0.1083, 0.25, 0.6244], ["Pd", "2e", 0.6747, 0.25, 0.8441], ["Zn", "2e", 0.3512, 0.25, 0.9478]], "relaxed_in": "r²SCAN", "starting_structure": "a calculated one from the Alexandria database"}, "values": {"sites": {"La1": {"Vzz_1e21_V_per_m2": 5.51, "asymmetry": 0.56, "Vzz_axis": "towards a neighbouring Rh", "isotope": "139La", "quadrupole_coupling_size_MHz": 27.4, "highest_NQR_line_MHz": 5.69}, "La2": {"Vzz_1e21_V_per_m2": -7.34, "asymmetry": 0.99, "isotope": "139La", "quadrupole_coupling_size_MHz": 36.6, "highest_NQR_line_MHz": 7.02}, "Rh": {"Vzz_1e21_V_per_m2": -16.8, "asymmetry": 0.48}, "Pd": {"Vzz_1e21_V_per_m2": -8.97, "asymmetry": 0.87, "isotope": "105Pd", "quadrupole_coupling_size_MHz": 143, "highest_NQR_line_MHz": 38.7}, "Zn": {"Vzz_1e21_V_per_m2": -3.57, "asymmetry": 0.15, "isotope": "67Zn", "quadrupole_coupling_size_MHz": 10.5, "highest_NQR_line_MHz": 3.14}}}, "ground_state": {"method": "r²SCAN", "program": "our DFT code", "energy_above_hull_meV_per_atom": 44, "magnetic_order": "none"}, "notes_on_the_results": {"notes": ["At Rh, Pd and Zn, a coarser mesh of k-points may change the gradient by up to a quarter, or by 0.04 × 10²¹ V/m² where it is small.", "Where the asymmetry is near 1, Vzz's sign and axis say little."]}, "run_times": {"this_property": ["Our DFT code, r²SCAN single point with electric field gradients, 2 runs (10 atoms): 28 s (768 k-points) and 55 s (1,760 k-points) on 16 vCPUs (AMD EPYC)."]}}